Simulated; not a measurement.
{"formula": "Sc3AsTe2", "space_group": "C2/c", "property": "optical response and colour of a metal", "method": {"name": "r²SCAN", "program": "dft", "known_error": "In our tests on 21 metals, its reflectance near 633 nm missed the measured one by 4 percentage points in the median, but by 19 to 28 in copper, TiN and AuAl₂, and in an earlier test by 38 in VN."}, "notes": ["The spectrum is that of independent particles, without local fields or spin–orbit coupling. The free electrons' damping isn't calculated, but taken as 0.1 eV. The transitions between bands are smeared by 0.1 eV, and their lifetimes, which would smooth peaks and dips, are left out.", "A reflectance is a flat surface's at normal incidence, and the colour is that of its mirror reflection in daylight. They and ε are means over polarisations. The film is free-standing and has that mean ε, and the sunlight is AM1.5G. The sphere is far smaller than the wavelength, and a value for a range is a mean over photon energy. The dip is the lowest clear local minimum from 390 to 750 nm, and its place is only rough.", "The lowest plasmon is taken as the first energy at which ε₁ rises through zero with an ε₂ under 2, or under 5 if that zero is sharp. The strongest peak of energy loss can lie far higher. Over 8 eV ε₁ often grazes zero, so the plasmon can be many eV wide, and another zero could have counted. Its energy hasn't been tested against measurement."], "values": {"unscreened_plasma_energy_of_free_electrons_eV": 3.31, "least_unscreened_plasma_energy_over_polarisations_eV": 2.5, "polarisation_of_plasmon_and_onset": "in the direction in which the crystal conducts best", "lowest_plasmon_eV": 16.78, "interband_onset_eV": null, "reflectance_percent": {"450 nm": 31, "550 nm": 28, "633 nm": 24, "650 nm": 23}, "permittivity_at_633_nm": {"ε1": 5.5, "ε2": 4.6}, "dip_in_reflectance": {"wavelength_nm": 680, "reflectance_percent": 22}, "interband_ε2": {"0.5 eV": 31, "0.75 eV": 21, "1 eV": 8.7, "1.25 eV": 5.9, "1.5 eV": 5.1, "2 eV": 4.5, "3 eV": 8.1, "5 eV": 9.5}, "colour_CIELAB": {"L*": 59, "a*": -2, "b*": -6, "C*": 6}, "sunlight_absorbed_by_an_opaque_piece_percent": 61, "daylight_through_a_10_nm_film_percent": 55, "width_of_hyperbolic_range_eV": 0.0, "absorption_of_a_small_sphere_in_water_um2_per_um3": {"400 to 700 nm": 11, "700 to 1350 nm": 15}, "mean_interband_ε2_from_800_to_2500_nm": 13}, "structure": {"cell": {"a": 7.12, "b": 12.177, "c": 7.008, "beta": 109.81}, "sites": [["Sc", "4c", 0.25, 0.25, 0], ["Sc", "8f", 0.2081, 0.071, 0.4939], ["As", "4e", 0, 0.9091, 0.25], ["Te", "4e", 0, 0.259, 0.25], ["Te", "4e", 0, 0.5802, 0.25]], "relaxed_in": "r²SCAN", "starting_structure": "a calculated one from the Alexandria database"}, "ground_state": {"method": "r²SCAN", "program": "dft", "energy_above_hull_meV_per_atom": 60, "magnetic_order": "none"}, "notes_on_the_results": {"notes": ["The free electrons' plasma energy is 3.31 eV (4.0 at 34° from c, 3.3 along b and 2.5 at 14° from a). The plasmon is given for light polarised in the direction in which the crystal conducts best. That polarisation's ε₁ first rises through zero at 1.38 eV, but with an ε₂ of 4.9 that is too damped to count as a plasmon. With such a loss a zero counts only if its width is under a fifth of its energy, and this one's width is 0.69 eV. The lowest zero that is sharp, or has little loss, is the plasmon at 16.78 eV.", "Up to 8 eV, the mean ε₂ of the transitions between bands has a local peak of 10 at 4.6 eV. For light polarised in the direction in which the crystal conducts best, the ε₂ of the transitions between bands is already over 1 at 0.3 eV, the lowest energy that is looked at, so no onset is given. A clear window, in which it stays under 1 just above the plasmon, is looked for only where the plasmon lies under 5 eV.", "At 633 nm, depending on the polarisation, the reflectance runs from 22 to 26%, a contrast of 4 points.", "Between 0.5 and 5 eV, a small sphere of it in water absorbs with its most prominent peak at 1.30 eV, where its cross-section for each volume is 22 μm² per μm³ and ε is −2.2 + 5.0i for the polarisation that absorbs most. By 5 eV that cross-section has risen further, to 48. The sphere's plasmon needs ε₁ near −3.5 and a small ε₂.", "From 4.95 eV to 5.60 eV, ε₁ is negative for one polarisation and positive for another, and that is the widest of several such stretches. But to count as hyperbolic it has to be larger in size than ε₂ in both, and no such range is 0.05 eV wide. Within that stretch it comes nearest at 5.41 eV, where ε is −0.51 + 7.0i along c and 0.50 + 7.4i perpendicular to the bc plane.", "The remaining notes are on the crystal's structure and ground state.", "Another structure of this formula, one from Alexandria in space group C2/m, lies 19 meV per atom below the crystal."]}, "run_times": {"this_property": ["r²SCAN single point with independent-particle optics (12 atoms, 6×6×6 k-mesh, 191 bands, k·p interpolation between the k-points): 63 s on 16 vCPUs (AMD EPYC)."]}}